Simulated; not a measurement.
{"formula": "Ca2PbFeCl8", "space_group": "P2/m", "property": "band gap", "method": {"name": "HSE06, without phonons or spin–orbit coupling, but for the values that name the coupling", "program": "dft", "known_error": "In our tests on 44 magnetic insulators of 3d metals, HSE06 missed the measured gap, mostly an edge of absorption, by 0.7 eV on average, and was usually too wide."}, "notes": ["Whether the gap is direct is judged in the zone of the magnetic cell, which is twice as large as the crystal's primitive cell and folds its bands.", "Excitations within a partly filled d shell can absorb light far below this gap.", "That is with the moments along c, and is only an estimate, since a magnet's band edges may be other states in the two methods.", "The remaining notes are on the crystal's structure and ground state.", "r²SCAN+U+rVV10 can choose the wrong magnetic order, or give one to a crystal that really has none."], "values": {"band_gap_eV": 3.9, "gap_type": "direct", "least_direct_gap_eV": 3.9, "band_gap_with_spin_orbit_eV": 3.87, "sizes_of_the_largest_moments_within_atomic_spheres_μB": {"Fe": 3.64}}, "structure": {"cell": {"a": 6.097, "b": 8.173, "c": 6.395, "beta": 90.31}, "sites": [["Ca", "2i", 0, 0.2625, 0], ["Pb", "1g", 0.5, 0, 0.5], ["Fe", "1h", 0.5, 0.5, 0.5], ["Cl", "2m", 0.2347, 0, 0.8631], ["Cl", "2n", 0.2534, 0.5, 0.8252], ["Cl", "4o", 0.2647, 0.2822, 0.3467]], "relaxed_in": "r²SCAN+U+rVV10 (U = 2.5 eV on Fe)", "starting_structure": "a calculated one from the Alexandria database"}, "ground_state": {"method": "r²SCAN+U+rVV10", "program": "dft", "energy_above_hull_meV_per_atom": 46, "band_gap_eV": 3.2, "band_gap_with_spin_orbit_eV": 3.18, "magnetic_order": "antiferromagnetic"}, "notes_on_the_results": {"notes": ["The gap with spin–orbit coupling is HSE06's, less the 0.03 eV that the coupling takes from the gap in r²SCAN+U+rVV10 on this structure."]}, "run_times": {"this_property": ["HSE06 single point with band energies (24 atoms, 12 k-points, bands at 3 k-points, spin-polarised): 47 s on 16 vCPUs (Intel Xeon)."]}}